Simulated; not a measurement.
{"formula": "Ca2Pt4Zn3Ga", "space_group": "P-4m2", "property": "Bader charges", "method": {"name": "r²SCAN, with Bader's analysis of the density", "program": "our DFT code", "known_error": "In our tests on over 100 crystals, our DFT code's and VASP's mean charges of an element differed by 0.01 e in the median, and by about 0.3 e at most, in perchlorates, where our DFT code's match a calculation with all the electrons."}, "notes": ["Sites are numbered by element in the order of the structure's list, and are given only where an element's atoms differ by 0.05 e or more.", "A Bader charge is not an oxidation state: in a salt it's usually smaller, and in an alloy it also counts how the atoms share the space.", "Our own script averages the atoms' charges, and gives any maximum of the density on a bond between two like atoms of a non-metal or metalloid to those atoms.", "Electrons between the atoms, as in an electride, count as an atom's unless the density has a maximum there.", "The values leave out spin–orbit coupling."], "values": {"mean_charges_e": {"Ca": 1.47, "Pt": -1.14, "Zn": 0.35, "Ga": 0.55}, "charges_of_unlike_sites_e": {"Pt1": -0.86, "Pt2": -0.86, "Pt3": -1.42, "Zn1": 0.43, "Zn2": 0.31}, "mean_basin_volumes_Å3": {"Ca": 13.7, "Pt": 25.4, "Zn": 13.7, "Ga": 14.7}}, "structure": {"cell": {"a": 4.179, "c": 10.578}, "sites": [["Ca", "2g", 0, 0.5, 0.2392], ["Pt", "1a", 0, 0, 0], ["Pt", "1b", 0.5, 0.5, 0], ["Pt", "2g", 0, 0.5, 0.6334], ["Zn", "1c", 0.5, 0.5, 0.5], ["Zn", "2g", 0, 0.5, 0.8666], ["Ga", "1d", 0, 0, 0.5]], "relaxed_in": "r²SCAN", "starting_structure": "a calculated one from the Alexandria database"}, "ground_state": {"method": "r²SCAN", "program": "our DFT code", "energy_above_hull_meV_per_atom": 38, "magnetic_order": "none"}, "run_times": {"this_property": ["Our DFT code, r²SCAN single point with Bader charges (10 atoms, 486 k-points): 42 s on 4 vCPUs (AMD EPYC)."]}}